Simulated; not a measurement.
{"property": "capture of carriers at a defect's level", "host": "wurtzite GaN", "formula": "GaN", "space_group": "P6_3mc", "defect": "Fe on a site of Ga next to an interstitial N", "symbol": "Fe_Ga–N_i", "level": "(+2/+1)", "series": ["Capture at the levels of Fe_Ga–N_i in wurtzite GaN", "Capture at the (+2/+1) level of Fe_Ga in wurtzite GaN, alone and with a neighbouring defect", "Capture at the (+2/+1) level of N_i in wurtzite GaN, alone and with a neighbouring defect"], "method": "Every value is calculated by DFT, and not measured, in our plane-wave PAW DFT code. Each is under its method's name: the screened hybrid HSE06; DD-r²SCAN, which is r²SCAN with a share of 1/ε∞ = 0.184 of unscreened exact exchange; the middle-range hybrid HISS; or plain r²SCAN, whose gap is too narrow. The cell has 156 sites, on r²SCAN's lattice, with one mean-value k-point and smooth cutoffs centred on 480 eV (HSE06 and HISS) and 510 eV (DD-r²SCAN and r²SCAN). Each charge's start came from a search of many sites, shapes and spins in r²SCAN and HSE06, on an earlier build. HSE06 relaxed those starts. To find two states that a downhill path joins, one charge's structure is then given the other charge and relaxed. Each method relaxed both states at those spins, and followed each along the line through the minima, with closed shells kept unpolarised. Lower electronic states were searched for at both minima's structures, and not at the other points. The points take a looser SCF tolerance than the default, which moved a test's energy by under 0.2 meV. Where the carrier leaves its orbital on the defect, the difference of the two curves is extended as a straight line. Levels have Kumagai and Oba's correction (Phys. Rev. B 89, 195205), and count from that method's own band edges. The ions beyond the cell are added, as a second vibration that a point charge displaces, to the relaxation energies, Huang–Rhys factors, light, barriers and cross-sections. Cross-sections follow Alkauskas, Yan and Van de Walle (Phys. Rev. B 90, 075202), on each method's anharmonic curves. All take HSE06's electron–phonon coupling with the bands within 26 meV of the edge, uncorrected for the cell's charge, and a point charge's Sommerfeld factor at HSE06's harmonic mean mass. That analysis is by our own code. There is no spin–orbit coupling, dispersion term, vibrational entropy or narrowing of the gap by vibrations.", "lab_check": {"result": "This kind missed most of the marks that were set before it was compared with measurements. Only its levels passed. The figures are HSE06's, mostly for Si, Ge and GaN, and no gate oxide or silicon nitride was checked.", "levels": "Passed in HSE06 and DD-r²SCAN, and missed in the other two. 55 of 57 were found, and missed by 0.13 eV on average (10% of the gap), and by up to 0.67. DD-r²SCAN's missed by 0.13, HISS's by 0.18 and r²SCAN's by 0.28. Differences within a host missed by 0.14 eV, which is 90% of their mean size, though those over 0.2 eV had the right sign in 93% of pairs. The only three in oxides (Ga₂O₃ and ZnO) were all about 0.4 eV too shallow (34 to 71% of their depth). HSE06's gaps of GaN and AlN are 8% too narrow, and the other hybrids' 5 to 16% too wide. Oxides' gaps may be further off.", "relaxation_energies": "Missed. 20 were too large by 0.17 eV on average (53% of the measured mean), as an offset and not a factor, and the other hybrids' were larger still. In GaN about 0.07 eV of that comes from how the measured ones are defined. Changes within a host were good to 28%, and those over 0.1 eV had the right sign in 96% of pairs. Ten phonon energies were 37% too low, largely as they leave out the ions beyond the cell.", "light": "Missed. All 16 energies were too low, by 0.45 eV on average (17%; DD-r²SCAN's missed by 12% and HISS's by 11%) and by up to 1.3 in ZnO, though changes over 0.2 eV within a host all had the right sign. Ten widths in GaN were within 11% on average, but their order was unreliable.", "cross_sections": "Missed badly. 30 of 44 got a value. The 16 that release under three times their relaxation energy were off by a median factor of 10, and by up to 10⁵. The other 14 were off by a median factor of about 6,000, and by up to 10¹⁰ or more, nearly all too low, as were all 7 at attractive centres.", "barriers": "Missed. The cross-sections' own had a value for only 11, which missed by 0.02 eV on average, or as much as their size. Of the 16 classical barriers on the curves, 8 were under 0.1 eV, and the rest were 0.12 to 2.3 eV. So a high barrier or a small cross-section here doesn't show that the real capture is slow."}, "known_error": "A random sample, of 69 levels of 25 defects, was repeated in HSE06 in a cell about twice as large, at one k-point. In gaps over 2 eV the levels moved by 0.3% of the gap on average, the relaxation energies by 1.5% of their mean and the barriers by 5% of theirs. In narrower gaps those were 1.3%, 7% and 27%, the last mostly in a few cases. Cross-sections typically moved under twofold, but at worst by over 10⁵ (in Ge). By the later, fuller set of those repeats, about one in nine distances between the minima, and one in seven Huang–Rhys factors, moved by 10% or more. Searching 26 crossings in all coordinates changed their barriers by about 20% of their mean, and lowered 5 by over 0.1 eV. In a small cell, VASP's HSE06 repeated 172 sums of the two relaxation energies to 0.3% of their mean in the wider gaps, and to 0.5% in the narrower. In one more it ended in another electronic state, and was 55% higher. A barrier that rests on an extended curve is rough. Searching 61 defects again, with three times the random moves, found a lower state at 7 of their 183 stable charges (4%).", "definitions": "Q is the mass-weighted distance along the straight line from the higher charge's minimum (x = 0) to the lower's (x = 1). A charge's relaxation energy is its energy at the other's structure above its own minimum. Its phonon energy is from the cell's curvature along Q about that minimum, and its Huang–Rhys factor counts the phonons in its relaxation. A barrier on the curves is the least classical energy at which the two states meet, with the carrier at its band's edge. Tunnelling or a crossing off the line can make a real activation energy far lower, and a repulsive centre's field adds to it. Marcus's is (released − λ)²/4λ, for the mean relaxation energy λ, where the two are within twofold. A capture is inverted if it releases more than the final charge's relaxation energy. Light's energies are vertical ones, between the level and that band's edge. They're given where they lie in the gap and both charges keep the carrier on the defect, and don't show that it glows. A width is at half height, for a Gaussian. It takes one vibration along the line for all those in the cell, and so is narrower than they would give wherever soft and stiff ones both take part. A cross-section is for direct capture by many phonons alone, into one final structure, and is the coefficient over √(3kT/m), with the density-of-states mass. It leaves out capture through excited or hydrogen-like states, other vibrations, Auger capture and light, so a real one can be far larger. The carrier is taken to be in its band, though many oxides trap holes by themselves. A host's atom between the sites, with an empty site beside it, has sometimes just swung aside by about 1 Å, with its bonds whole. A small v is a vacancy.", "notes_with_values_in_HSE06_unless_they_name_another_method": ["Some of these results are doubtful; see the notes after them."], "band_gap_eV": {"HSE06": 3.21, "DD-r²SCAN": 3.69, "HISS": 4.06, "r²SCAN": 2.36}, "level_above_valence_band_eV": {"HSE06": 0.29, "DD-r²SCAN": 0.41, "HISS": 0.54, "r²SCAN": -0.24}, "distance_between_the_minima_u½Å": {"HSE06": 2.9, "DD-r²SCAN": 2.86, "HISS": 3.17, "r²SCAN": 2.11}, "longest_move_of_an_atom_Å": {"HSE06": 0.26, "DD-r²SCAN": 0.26, "HISS": 0.3, "r²SCAN": 0.18}, "part_of_each_relaxation_energy_from_ions_beyond_the_cell_eV": 0.14, "states": [{"charge": 2, "net_spin_μB": 4, "structure_in_HSE06": "One Fe lies on a 4-fold site of Ga, with 5 N at 1.93 to 2.03 Å. One N lies 0.66 Å from a 4-fold site of N, with 1 N at 1.16 Å, 1 Fe at 1.96 Å and 1 Ga at 2.00 Å. Those two atoms are 1.96 Å apart. Of the host's other atoms, these have drawn apart: Ga–N from 1.95 to 3.00 Å.", "relaxation_is_a_rough_one_from_an_extended_curve_in": "r²SCAN", "relaxation_energy_eV": {"HSE06": 0.82, "DD-r²SCAN": 0.83, "HISS": 1.03, "r²SCAN": 0.61}, "phonon_energy_meV": {"HSE06": 24, "DD-r²SCAN": 24, "HISS": 24, "r²SCAN": 27}, "Huang_Rhys_factor": {"HSE06": 30.0, "DD-r²SCAN": 30.0, "HISS": 39.0, "r²SCAN": 19.0}}, {"charge": 1, "net_spin_μB": 3, "structure_in_HSE06": "One Fe lies on a 4-fold site of Ga, with 5 N at 1.85 to 2.11 Å. One N lies 0.72 Å from a 4-fold site of N, with 1 N at 1.24 Å, 1 Fe at 1.85 Å and 1 Ga at 1.92 Å. Those two atoms are 1.85 Å apart. Of the host's other atoms, these have drawn apart: Ga–N from 1.95 to 2.91 Å.", "relaxation_energy_eV": {"HSE06": 1.17, "DD-r²SCAN": 1.19, "HISS": 1.32, "r²SCAN": 0.82}, "phonon_energy_meV": {"HSE06": 38, "DD-r²SCAN": 39, "HISS": 40, "r²SCAN": 39}, "Huang_Rhys_factor": {"HSE06": 28.0, "DD-r²SCAN": 28.0, "HISS": 31.0, "r²SCAN": 19.0}}], "electron_capture": {"reaction": "Fe_Ga–N_i(+2) + e⁻ → Fe_Ga–N_i(+1)", "centre": "attractive", "energy_released_eV": {"HSE06": 2.92, "DD-r²SCAN": 3.28, "HISS": 3.52, "r²SCAN": 2.61}, "barrier_rests_on_an_extended_curve_in": "DD-r²SCAN and r²SCAN", "barrier_on_the_curves_eV": {"HSE06": "not found, as the level stops moving", "DD-r²SCAN": "1.2 to 1.9, by where the extension begins", "HISS": "not found, as the level stops moving"}, "Marcus's_barrier_eV": {"HSE06": 0.93, "DD-r²SCAN": 1.28, "HISS": 1.16, "r²SCAN": 1.26}, "emitted_light_eV": {"HSE06": 1.75, "DD-r²SCAN": 2.09, "HISS": 2.2, "r²SCAN": 1.79}, "its_width_at_0_K_eV": {"HSE06": 0.48, "DD-r²SCAN": 0.49, "HISS": 0.46, "r²SCAN": 0.47}, "doubts_on_the_cross_section": "An attractive centre often captures much faster through its hydrogen-like states.", "direct_multiphonon_cross_section_at_300_K_cm²": {"r²SCAN": 3.6e-22}, "in_HSE06": {"coupling_eV_per_u½Å": 0.03, "coupling_taken_at": "Fe_Ga–N_i(+2)", "Sommerfeld_factor_at_300_K": 15.0}}, "hole_capture": {"reaction": "Fe_Ga–N_i(+1) + h⁺ → Fe_Ga–N_i(+2)", "centre": "repulsive", "energy_released_eV": {"HSE06": 0.29, "DD-r²SCAN": 0.41, "HISS": 0.54, "r²SCAN": -0.24}, "barrier_on_the_curves_eV": {"DD-r²SCAN": 0.07, "HISS": 0.08}, "Marcus's_barrier_eV": {"HSE06": 0.13, "DD-r²SCAN": 0.09, "HISS": 0.09, "r²SCAN": 0.32}, "absorbed_light_that_frees_the_carrier_eV": {"HSE06": 1.46, "DD-r²SCAN": 1.6, "HISS": 1.86, "r²SCAN": 0.57}, "doubts_on_the_cross_section": "The coupling along the line is very weak, as it is where symmetry forbids it, so other vibrations, or a band just past the edge, may carry the capture.", "direct_multiphonon_cross_section_at_300_K_cm²": {"HSE06": 1.8e-20, "DD-r²SCAN": 9.5e-20, "HISS": 9.2e-20, "r²SCAN": "under 1e-24"}, "its_range_among_the_hybrids_in_decades": 0.7, "in_HSE06": {"coupling_eV_per_u½Å": 0.0032, "coupling_taken_at": "Fe_Ga–N_i(+2)", "Sommerfeld_factor_at_300_K": 0.0056, "coefficient_at_300_K_cm³_per_s": 1.8e-13, "cross_section_cm²": {"150 K": 5.6e-22, "450 K": 9.5e-20}, "its_activation_energy_near_300_K_eV": 0.12}}, "agreement_between_methods": {"the_level_lies": {"in the gap's lower half": "HSE06, DD-r²SCAN and HISS", "outside the gap": "r²SCAN"}, "the_electron's_capture_is": {"inverted": "HSE06, DD-r²SCAN, HISS and r²SCAN"}, "the_hole's_capture_is": {"not inverted": "HSE06, DD-r²SCAN, HISS and r²SCAN"}, "range_of_λ_among_the_hybrids_as_percent_of_its_mean": 17}, "atoms_in_HSE06": {"orbital_that_takes_the_carrier": "By Löwdin's projections at x = 0.5 and one k-point, which can make like atoms differ, it has 38% on N1 (mostly p) and 29% on N2 (mostly p), and 3% on the half of the atoms that is furthest from the defect.", "bonds_and_near_distances_that_change_most_Å_from_+2_to_+1": ["N2–Ga2 2.397 → 2.009", "N2–N3 3.20 → 3.43", "Ga3–N2 2.205 → 2.042", "Fe1–N1 1.955 → 1.854", "N2–Fe1 2.029 → 2.109", "N2–N1 1.164 → 1.244", "Ga1–N1 2.004 → 1.925"], "columns": "atom | place at x = 0, in Å from the defect's middle | move to x = 1, in Å | moments at x = 0 and 1, in μB | Bader charges likewise", "nearest_atoms": ["Fe1 | 0.67 0.69 0.17 | -0.08 -0.07 -0.04 | 3.69 3.66 | 1.54 1.56", "N1 | -0.67 -0.69 -0.17 | 0.05 -0.06 -0.01 | -0.14 -0.56 | -0.39 -0.59", "N2 | -1.00 0.18 -0.86 | -0.24 -0.05 0.07 | -0.16 -0.41 | -0.37 -0.71", "N3 | 2.14 -0.34 -0.55 | 0.00 0.00 0.00 | 0.17 0.14 | -1.65 -1.64", "N4 | 0.55 2.50 -0.53 | -0.01 -0.03 0.00 | 0.11 0.10 | -1.63 -1.66", "N5 | 0.51 0.60 2.10 | 0.00 -0.01 -0.01 | 0.15 0.14 | -1.64 -1.65", "Ga1 | -1.08 -2.61 0.27 | 0.04 0.03 -0.01 | -0.02 -0.04 | 1.69 1.70", "Ga2 | -3.04 0.80 0.23 | 0.14 -0.04 -0.09 | 0.00 -0.05 | 1.64 1.68", "Ga3 | -1.11 -0.31 -3.01 | 0.00 0.04 0.22 | -0.01 -0.05 | 1.68 1.70"]}, "curves_in_HSE06": {"columns": "x | Q in u½Å | the cell's energy in eV above its own minimum, of Fe_Ga–N_i(+2) | of Fe_Ga–N_i(+1). Brackets mark a point that the curve leaves out, as one charge's electrons are changing their state there or before it, and a dash one that wasn't obtained.", "points": ["-2.08 | -6.04 | 2.645 | –", "-1.61 | -4.68 | 1.457 | (3.540)", "-1.08 | -3.12 | 0.608 | (2.812)", "-0.48 | -1.40 | 0.123 | 1.848", "0.00 | 0.00 | 0.000 | 1.027", "0.25 | 0.73 | 0.037 | 0.636", "0.50 | 1.45 | 0.154 | 0.310", "0.75 | 2.18 | 0.364 | 0.085", "1.00 | 2.90 | 0.680 | 0.000", "1.33 | 3.86 | (0.982) | 0.179", "1.59 | 4.62 | – | 0.634", "1.85 | 5.36 | – | 1.439", "2.09 | 6.08 | – | 2.648"]}, "host_crystal": {"primitive_cell_Å": ["3.1839 0.0000 0.0000", "-1.5920 2.7574 0.0000", "0.0000 0.0000 5.1846"], "supercell_matrix": [[3, -1, 1], [-2, -3, 2], [1, -2, -2]], "nearest_image_Å": 12.6, "means_over_directions_in_r²SCAN": {"optical_permittivity": 5.43, "static_permittivity": 9.95, "mean_longitudinal_optical_phonon_meV": 91}, "masses_of_one_band_and_valley_in_HSE06": {"electron": {"density_of_states": 0.2, "harmonic_mean": 0.2}, "hole": {"density_of_states": 1.4, "harmonic_mean": 0.51}}}, "notes_on_the_results": {"notes_with_values_in_HSE06_unless_they_name_another_method": ["In r²SCAN the search's lowest Fe_Ga–N_i(+2) had a net spin of 2 μB, but that method's values here are at HSE06's spin.", "Fe_Ga–N_i(+1) has opposed moments, and may be a broken-symmetry stand-in for its true spin state.", "In HSE06 and HISS the level stops moving along the line before it reaches the conduction band. An excited state, which an extended curve may follow, or other motions could still take it there, so this doesn't show that electrons are captured slowly.", "In r²SCAN the level lies outside the gap, so one of the two charges would give up its carrier to a band."]}, "run_times": ["HSE06 relaxation and search for lower electronic states in our DFT code, 3 runs (157 atoms): 30 to 39 s each on one H100.", "HSE06 in our DFT code: both charges' relaxations, the points of both curves, and the searches for lower electronic states (157 atoms): 200 s on one H100.", "HSE06 relaxation of the perfect supercell, and band edges in the primitive cell, in our DFT code (156 atoms): 19 s on one H200.", "HSE06 electron–phonon couplings with the band edges in our DFT code (157 atoms): 156 s on one H100.", "DD-r²SCAN in our DFT code: both charges' relaxations, the points of both curves, and the searches for lower electronic states (157 atoms): 250 s on one H100.", "DD-r²SCAN relaxation of the perfect supercell, and band edges in the primitive cell, in our DFT code (156 atoms): 17 s on one H200.", "HISS in our DFT code: both charges' relaxations, the points of both curves, and the searches for lower electronic states (157 atoms): 319 s on one H100.", "HISS relaxation of the perfect supercell, and band edges in the primitive cell, in our DFT code (156 atoms): 28 s on one H200.", "r²SCAN in our DFT code: both charges' relaxations, the points of both curves, and the searches for lower electronic states (157 atoms): 1,133 s on 32 vCPUs (AMD EPYC 9755).", "r²SCAN relaxation of the perfect supercell, and band edges in the primitive cell, in our DFT code (156 atoms): 12 s on one H200."]}